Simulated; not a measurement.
{"formula": "In3AsP2", "space_group": "Cc", "property": "point defect", "of": {"defect": "In vacancy", "site": ["In", "4a", 0.0118, 0.4124, 0.0086]}, "method": {"name": "HSE06 supercell at one k-point, with the atoms held where r²SCAN+rVV10 left them after a search in PBEsol, and corrected for its size", "program": "VASP 6.6.1, with our DFT code for the band gap and the permittivities, and pydefect 0.10.1 for the correction", "known_error": "This sort of defect wasn't checked systematically, but donors' levels deeper than 0.1 eV were 0.3 eV from measured ones on average, and anion vacancies' 0.5 eV."}, "caution": "Some of these results are doubtful; see the notes after them.", "values": {"host_band_gap_eV": 1.07, "stable_charges": [1, -3], "further_charges_may_be_stable": true, "transition_levels": [{"charges": "+1/-3", "above_valence_band_eV": 0.96, "below_conduction_band_eV": 0.11}]}, "structure": {"cell": {"a": 7.286, "b": 12.624, "c": 7.284, "beta": 109.45}, "sites": [["In", "4a", 0, 0.083, 0], ["In", "4a", 0.0097, 0.2459, 0.5008], ["In", "4a", 0.0118, 0.4124, 0.0086], ["As", "4a", 0.3821, 0.0842, 0.1275], ["P", "4a", 0.3819, 0.2517, 0.6285], ["P", "4a", 0.3825, 0.417, 0.1282]], "relaxed_in": "r²SCAN+rVV10", "starting_structure": "a calculated one from the Alexandria database"}, "ground_state": {"method": "r²SCAN+rVV10", "program": "our DFT code", "energy_above_hull_meV_per_atom": 2, "magnetic_order": "none"}, "notes_on_the_results": {"notes": ["Charges from +1 to −3 were calculated, in a supercell of 48 atoms whose images lie 11.1 Å apart. There, at one mean-value k-point, away from Γ, VASP relaxed 20 defect structures with PBEsol, and then, with r²SCAN+rVV10, the best at each charge that the defect held. A relaxation stops, often at its first step in the second functional, once it is predicted to gain under 4 meV more in the first or 8 meV in the second, and that gain is counted. One that runs out of steps may have up to 50 meV left. The size correction (after Kumagai and Oba) uses a static permittivity of 13.4. Of three sites it is on the one that is lowest at a charge of −1, by 0.20 and 0.22 eV in PBEsol. Its other charges were started only there, and on another site its levels may differ.", "VASP then ran HSE06 on five of the defect's structures and on the perfect cell, with the atoms held. Those are the states that were stable in r²SCAN or might become so, and the hybrid hasn't tested any other charge. The valence-band top is the perfect cell's highest level, moved by r²SCAN's step from its k-point to the true top, and the gap of 1.1 eV is HSE06's by our DFT code.", "As the Fermi level rises through the gap, the defect's charge goes from +1 to −3. (+1/−3) lies 0.96 eV above the valence-band top and 0.11 eV below the conduction-band bottom. It takes more than one electron at once (negative U), and there the charge 0 lies 0.10 eV higher by a hydrogen-like estimate, −1 lies 0.40 eV higher and −2 lies 0.02 eV higher.", "Counting from the valence-band top, the study from r²SCAN+rVV10's energies, in the same gap, has (+1/−3) at 0.87 eV.", "At a charge of −3, its 2 nearest P (at first 2.55 Å away) move about 0.3 Å inwards, and its 2 nearest As (at first 2.62 Å away) move about 0.4 Å inwards. At a charge of +1, one As atom nearby moves 2.5 Å, into the empty site, and then has 2 P at 2.40 Å and 1 As at 2.52 Å.", "That near the conduction-band bottom, and at so high a charge, (+1/−3) may not lie in the gap at all, given the error of the correction for the cell's size.", "At a charge of +1 it has in effect become As on In's site beside a vacancy of As. No barrier to that change was calculated, so a plain vacancy may persist, with other levels. Only the nearest neighbours are listed, so longer bonds may be left out.", "The remaining notes are on the crystal's structure and ground state.", "At its size, the gap in r²SCAN+rVV10 is typically 20 to 40% too narrow, by our tests, and can be under half the real one."]}, "run_times": {"this_property": ["Our DFT code, r²SCAN single point, 2 runs (12 atoms): 7 s (36 k-points) and 27 s (5×5×5 k-mesh) on 4 vCPUs.", "Our DFT code, r²SCAN single point with band energies, 2 runs (12 atoms): 12 s (4×4×4 k-mesh, bands at 4 k-points) and 39 s (80 k-points, bands at 129 k-points) on 4 vCPUs.", "Our DFT code, r²SCAN single point with band energies (12 atoms, 80 k-points, bands at 5 k-points): 8 s on 16 vCPUs (Intel Xeon).", "Our DFT code, HSE06 single point (12 atoms, 60 k-points): 3.5 min on 16 vCPUs (Intel Xeon).", "Our DFT code, r²SCAN DFPT Γ-point phonons, permittivity and Born charges with their ground state (12 atoms, 5×5×5 k-mesh, further k-points of its own for the field's response): 2.0 min on 16 vCPUs (AMD EPYC).", "pydefect, finite-size charge corrections, 25 runs: 2 s each on 4 vCPUs, summing to 50 s.", "Its runs, timed or not, include those on the perfect crystal, and the semilocal search for the defect's structures."]}}